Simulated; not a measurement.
{"formula": "TlBaScF6", "space_group": "P312", "property": "Bader charges", "method": {"name": "r²SCAN, with Bader's analysis of the density", "program": "our DFT code", "known_error": "In our tests on over 100 crystals, our DFT code's and VASP's mean charges of an element differed by 0.01 e in the median, and by about 0.3 e at most, in perchlorates, where our DFT code's match a calculation with all the electrons."}, "notes": ["A Bader charge is not an oxidation state: in a salt it's usually smaller, and in an alloy it also counts how the atoms share the space.", "Our own script averages the atoms' charges, and gives any maximum of the density on a bond between two like atoms of a non-metal or metalloid to those atoms.", "The values leave out spin–orbit coupling.", "The remaining notes are on the crystal's structure and ground state.", "The gap of a halide in r²SCAN is typically 25 to 35% too narrow, by our tests.", "With spin–orbit coupling a gap in r²SCAN is usually too narrow, so it needn't be nearer the real one than the gap without."], "values": {"mean_charges_e": {"Tl": 0.86, "Ba": 1.76, "Sc": 2.24, "F": -0.81}, "mean_basin_volumes_Å3": {"Tl": 30.3, "Ba": 27.4, "Sc": 8.2, "F": 17.4}}, "structure": {"cell": {"a": 6.236, "c": 5.212}, "sites": [["Tl", "1a", 0, 0, 0], ["Ba", "1d", "1/3", "2/3", 0.5], ["Sc", "1e", "2/3", "1/3", 0], ["F", "6l", 0.4142, 0.0516, 0.7788]], "relaxed_in": "r²SCAN", "starting_structure": "a calculated one from the Alexandria database"}, "ground_state": {"method": "r²SCAN", "program": "our DFT code", "energy_above_hull_meV_per_atom": 98, "magnetic_order": "none"}, "notes_on_the_results": {"notes": ["The basins leave out 3% of the cell, where the density is under 0.001 electrons per bohr³."]}, "run_times": {"this_property": ["Our DFT code, r²SCAN single point with Bader charges (9 atoms, 252 k-points): 19 s on 4 vCPUs (Intel Xeon)."]}}